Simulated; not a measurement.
{"formula": "CaMg14CrO16", "space_group": "Pmmm", "property": "infrared spectrum", "method": {"name": "r²SCAN+U (U = 1 eV on Cr), from the harmonic vibrations at Γ and the Born charges, with those charges from Berry phases, and with the electronic permittivity in HSE06", "program": "dft", "known_error": "In our tests of r²SCAN on 200 measured infrared and Raman lines of 41 crystals, half of the frequencies were within 1.6% and nine in ten within 7%, soft ones worst, but no intensity was compared with a measurement; none of those tests was on a magnet."}, "notes": ["In our tests HSE06's electronic permittivity was 5% below the measured one in MnO, and 7 to 25% below PBEsol+U's in four oxides.", "By symmetry, the optical modes are 12Ag + 6B1g + 6B2g + 12B3g, seen in Raman spectra alone; 19B1u + 19B2u + 17B3u, seen in infrared spectra alone; and 2Au, seen in neither.", "Only a few kinds of bond are examined in naming a mode's motion, so it may also stretch others.", "The lines are at their harmonic, transverse frequencies. Stability away from Γ wasn't calculated. Intensities are areas, averaged over directions and for a mole of the formula as it's written. A relative one has the largest as 100, and is null where symmetry forbids the line. Brackets give the direction of the field that is absorbed. Only the main shares of the kinetic energy are given.", "The remaining notes are on the crystal's structure and ground state.", "In our tests on oxides, the gap in r²SCAN with a U missed measured ones by 0.5 eV on average, and was about as often too wide as too narrow.", "r²SCAN+U can choose the wrong magnetic order, or give one to a crystal that really has none."], "caution": "The crystal's structure or ground state is in some doubt; see the notes after the results.", "structure": {"cell": {"a": 4.276, "b": 8.463, "c": 8.597}, "sites": [["Ca", "1a", 0, 0, 0], ["Mg", "1c", 0, 0, 0.5], ["Mg", "1g", 0, 0.5, 0.5], ["Mg", "2o", 0.5, 0.2553, 0], ["Mg", "2p", 0.5, 0.2507, 0.5], ["Mg", "2s", 0.5, 0, 0.2564], ["Mg", "2t", 0.5, 0.5, 0.2537], ["Mg", "4u", 0, 0.2538, 0.256], ["Cr", "1e", 0, 0.5, 0], ["O", "1b", 0.5, 0, 0], ["O", "1d", 0.5, 0, 0.5], ["O", "1f", 0.5, 0.5, 0], ["O", "1h", 0.5, 0.5, 0.5], ["O", "2m", 0, 0.2631, 0], ["O", "2n", 0, 0.2497, 0.5], ["O", "2q", 0, 0, 0.2632], ["O", "2r", 0, 0.5, 0.2652], ["O", "4v", 0.5, 0.2501, 0.2494]], "relaxed_in": "r²SCAN+U (U = 1 eV on Cr)", "starting_structure": "a calculated one from the Materials Project"}, "values": {"infrared_active_lines": 55, "strongest_line_cm-1": 384, "its_intensity_km_per_mol": 3571, "total_intensity_km_per_mol": 19607, "highest_polar_longitudinal_frequency_cm-1": 730, "lines": [{"frequency_cm-1": 175, "symmetry": "B3u (∥ a)", "relative_intensity": 0, "raman_active": false, "kinetic_energy": "Cr 40%, Mg 30%, O 23%"}, {"frequency_cm-1": 180, "symmetry": "B2u (∥ b)", "relative_intensity": 0, "raman_active": false, "kinetic_energy": "Mg 33%, Cr 24%, O 24%"}, {"frequency_cm-1": 184, "symmetry": "B1u (∥ c)", "relative_intensity": 0, "raman_active": false, "kinetic_energy": "Cr 35%, Mg 30%, Ca 21%"}, {"frequency_cm-1": 193, "symmetry": "B3u (∥ a)", "relative_intensity": 0, "raman_active": false, "kinetic_energy": "Mg 32%, Ca 31%, O 21%"}, {"frequency_cm-1": 207, "symmetry": "B2g", "relative_intensity": null, "raman_active": true, "kinetic_energy": "Mg 73%, O 27%"}, {"frequency_cm-1": 209, "symmetry": "B3g", "relative_intensity": null, "raman_active": true, "kinetic_energy": "Mg 76%, O 24%"}, {"frequency_cm-1": 215, "symmetry": "B3g", "relative_intensity": null, "raman_active": true, "kinetic_energy": "Mg 71%, O 29%"}, {"frequency_cm-1": 216, "symmetry": "B1g", "relative_intensity": null, "raman_active": true, "kinetic_energy": "Mg 75%, O 25%"}, {"frequency_cm-1": 225, "symmetry": "B1u (∥ c)", "relative_intensity": 3, "raman_active": false, "kinetic_energy": "Cr 40%, Mg 32%, O 21%"}, {"frequency_cm-1": 231, "symmetry": "B3g", "relative_intensity": null, "raman_active": true, "kinetic_energy": "Mg 77%, O 23%"}, {"frequency_cm-1": 245, "symmetry": "B2u (∥ b)", "relative_intensity": 0, "raman_active": false, "kinetic_energy": "Mg 74%"}, {"frequency_cm-1": 250, "symmetry": "Ag", "relative_intensity": null, "raman_active": true, "kinetic_energy": "Mg 97%"}, {"frequency_cm-1": 253, "symmetry": "B1u (∥ c)", "relative_intensity": 2, "raman_active": false, "kinetic_energy": "Mg 63%, O 30%"}, {"frequency_cm-1": 260, "symmetry": "B3u (∥ a)", "relative_intensity": 0, "raman_active": false, "kinetic_energy": "Mg 69%, O 15%"}, {"frequency_cm-1": 266, "symmetry": "B1u (∥ c)", "relative_intensity": 13, "raman_active": false, "kinetic_energy": "O 44%, Mg 37%, Ca 16%"}, {"frequency_cm-1": 268, "symmetry": "B2u (∥ b)", "relative_intensity": 2, "raman_active": false, "kinetic_energy": "Mg 59%, O 33%"}, {"frequency_cm-1": 273, "symmetry": "B3u (∥ a)", "relative_intensity": 0, "raman_active": false, "kinetic_energy": "Mg 68%, Ca 17%"}, {"frequency_cm-1": 276, "symmetry": "B1u (∥ c)", "relative_intensity": 0, "raman_active": false, "kinetic_energy": "Mg 88%"}, {"frequency_cm-1": 284, "symmetry": "B2u (∥ b)", "relative_intensity": 0, "raman_active": false, "kinetic_energy": "Mg 81%, O 18%"}, {"frequency_cm-1": 284, "symmetry": "B3u (∥ a)", "relative_intensity": 0, "raman_active": false, "kinetic_energy": "Mg 89%"}, {"frequency_cm-1": 296, "symmetry": "B1u (∥ c)", "relative_intensity": 2, "raman_active": false, "kinetic_energy": "O 60%, Mg 38%"}, {"frequency_cm-1": 296, "symmetry": "B2u (∥ b)", "relative_intensity": 10, "raman_active": false, "kinetic_energy": "O 48%, Mg 47%"}, {"frequency_cm-1": 299, "symmetry": "Ag", "relative_intensity": null, "raman_active": true, "kinetic_energy": "Mg 70%, O 30%"}, {"frequency_cm-1": 302, "symmetry": "B3g", "relative_intensity": null, "raman_active": true, "kinetic_energy": "O 61%, Mg 39%", "motion": "stretches Mg–O"}, {"frequency_cm-1": 306, "symmetry": "B2g", "relative_intensity": null, "raman_active": true, "kinetic_energy": "Mg 96%"}, {"frequency_cm-1": 308, "symmetry": "Au", "relative_intensity": null, "raman_active": false, "kinetic_energy": "Mg 97%"}, {"frequency_cm-1": 308, "symmetry": "B1g", "relative_intensity": null, "raman_active": true, "kinetic_energy": "Mg 94%"}, {"frequency_cm-1": 315, "symmetry": "B2u (∥ b)", "relative_intensity": 0, "raman_active": false, "kinetic_energy": "O 41%, Mg 31%, Ca 16%"}, {"frequency_cm-1": 316, "symmetry": "Ag", "relative_intensity": null, "raman_active": true, "kinetic_energy": "Mg 90%"}, {"frequency_cm-1": 321, "symmetry": "B1u (∥ c)", "relative_intensity": 26, "raman_active": false, "kinetic_energy": "Mg 61%, O 31%"}, {"frequency_cm-1": 324, "symmetry": "Ag", "relative_intensity": null, "raman_active": true, "kinetic_energy": "Mg 80%, O 20%"}, {"frequency_cm-1": 338, "symmetry": "B1u (∥ c)", "relative_intensity": 34, "raman_active": false, "kinetic_energy": "Mg 55%, O 28%, Ca 16%"}, {"frequency_cm-1": 338, "symmetry": "B2u (∥ b)", "relative_intensity": 0, "raman_active": false, "kinetic_energy": "Mg 57%"}, {"frequency_cm-1": 338, "symmetry": "B3u (∥ a)", "relative_intensity": 70, "raman_active": false, "kinetic_energy": "Mg 61%, O 34%", "motion": "stretches Mg–O"}, {"frequency_cm-1": 338, "symmetry": "Ag", "relative_intensity": null, "raman_active": true, "kinetic_energy": "Mg 99%"}, {"frequency_cm-1": 341, "symmetry": "B1u (∥ c)", "relative_intensity": 0, "raman_active": false, "kinetic_energy": "O 74%, Mg 22%", "motion": "stretches Mg–O"}, {"frequency_cm-1": 344, "symmetry": "B3u (∥ a)", "relative_intensity": 41, "raman_active": false, "kinetic_energy": "Mg 83%, O 15%", "motion": "stretches Mg–O"}, {"frequency_cm-1": 345, "symmetry": "B3g", "relative_intensity": null, "raman_active": true, "kinetic_energy": "Mg 71%, O 29%", "motion": "stretches Mg–O"}, {"frequency_cm-1": 349, "symmetry": "B3g", "relative_intensity": null, "raman_active": true, "kinetic_energy": "Mg 65%, O 35%", "motion": "stretches Mg–O"}, {"frequency_cm-1": 350, "symmetry": "B3u (∥ a)", "relative_intensity": 40, "raman_active": false, "kinetic_energy": "Mg 76%, O 15%"}, {"frequency_cm-1": 352, "symmetry": "B1g", "relative_intensity": null, "raman_active": true, "kinetic_energy": "Mg 99%"}, {"frequency_cm-1": 352, "symmetry": "B2g", "relative_intensity": null, "raman_active": true, "kinetic_energy": "Mg 98%"}, {"frequency_cm-1": 352, "symmetry": "B2u (∥ b)", "relative_intensity": 3, "raman_active": false, "kinetic_energy": "Mg 81%"}, {"frequency_cm-1": 354, "symmetry": "B1u (∥ c)", "relative_intensity": 64, "raman_active": false, "kinetic_energy": "Mg 52%, O 43%", "motion": "stretches Mg–O"}, {"frequency_cm-1": 362, "symmetry": "B2g", "relative_intensity": null, "raman_active": true, "kinetic_energy": "O 72%, Mg 28%", "motion": "stretches Mg–O"}, {"frequency_cm-1": 366, "symmetry": "B3u (∥ a)", "relative_intensity": 3, "raman_active": false, "kinetic_energy": "O 78%, Mg 22%", "motion": "stretches Mg–O"}, {"frequency_cm-1": 370, "symmetry": "B1g", "relative_intensity": null, "raman_active": true, "kinetic_energy": "O 73%, Mg 27%", "motion": "stretches Mg–O"}, {"frequency_cm-1": 372, "symmetry": "B2u (∥ b)", "relative_intensity": 27, "raman_active": false, "kinetic_energy": "O 67%, Mg 26%", "motion": "stretches Mg–O"}, {"frequency_cm-1": 374, "symmetry": "B3g", "relative_intensity": null, "raman_active": true, "kinetic_energy": "Mg 74%, O 26%"}, {"frequency_cm-1": 384, "symmetry": "B2u (∥ b)", "relative_intensity": 100, "raman_active": false, "kinetic_energy": "O 51%, Mg 46%", "motion": "stretches Mg–O"}, {"frequency_cm-1": 386, "symmetry": "B3u (∥ a)", "relative_intensity": 0, "raman_active": false, "kinetic_energy": "O 55%, Mg 42%", "motion": "stretches Mg–O"}, {"frequency_cm-1": 386, "symmetry": "B1u (∥ c)", "relative_intensity": 2, "raman_active": false, "kinetic_energy": "Mg 66%, O 33%", "motion": "stretches Mg–O"}, {"frequency_cm-1": 389, "symmetry": "B3u (∥ a)", "relative_intensity": 1, "raman_active": false, "kinetic_energy": "Mg 63%, O 36%", "motion": "stretches Mg–O"}, {"frequency_cm-1": 395, "symmetry": "B3u (∥ a)", "relative_intensity": 5, "raman_active": false, "kinetic_energy": "O 89%", "motion": "stretches Mg–O"}, {"frequency_cm-1": 397, "symmetry": "B2u (∥ b)", "relative_intensity": 16, "raman_active": false, "kinetic_energy": "O 60%, Mg 34%", "motion": "stretches Mg–O"}, {"frequency_cm-1": 401, "symmetry": "B3g", "relative_intensity": null, "raman_active": true, "kinetic_energy": "O 54%, Mg 46%", "motion": "stretches Mg–O"}, {"frequency_cm-1": 403, "symmetry": "B2g", "relative_intensity": null, "raman_active": true, "kinetic_energy": "O 96%", "motion": "stretches Mg–O"}, {"frequency_cm-1": 404, "symmetry": "B1u (∥ c)", "relative_intensity": 1, "raman_active": false, "kinetic_energy": "Mg 51%, O 41%"}, {"frequency_cm-1": 404, "symmetry": "Ag", "relative_intensity": null, "raman_active": true, "kinetic_energy": "O 61%, Mg 39%"}, {"frequency_cm-1": 406, "symmetry": "B2u (∥ b)", "relative_intensity": 0, "raman_active": false, "kinetic_energy": "Mg 92%"}, {"frequency_cm-1": 408, "symmetry": "B1g", "relative_intensity": null, "raman_active": true, "kinetic_energy": "O 95%", "motion": "stretches Mg–O"}, {"frequency_cm-1": 409, "symmetry": "B3g", "relative_intensity": null, "raman_active": true, "kinetic_energy": "O 57%, Mg 43%", "motion": "stretches Mg–O"}, {"frequency_cm-1": 410, "symmetry": "Ag", "relative_intensity": null, "raman_active": true, "kinetic_energy": "O 61%, Mg 39%"}, {"frequency_cm-1": 420, "symmetry": "Au", "relative_intensity": null, "raman_active": false, "kinetic_energy": "O 97%", "motion": "stretches Mg–O"}, {"frequency_cm-1": 420, "symmetry": "B1u (∥ c)", "relative_intensity": 0, "raman_active": false, "kinetic_energy": "O 72%, Mg 28%"}, {"frequency_cm-1": 421, "symmetry": "B2u (∥ b)", "relative_intensity": 1, "raman_active": false, "kinetic_energy": "O 78%, Mg 22%", "motion": "stretches Mg–O"}, {"frequency_cm-1": 436, "symmetry": "B3u (∥ a)", "relative_intensity": 2, "raman_active": false, "kinetic_energy": "O 92%", "motion": "stretches Mg–O"}, {"frequency_cm-1": 445, "symmetry": "B2u (∥ b)", "relative_intensity": 0, "raman_active": false, "kinetic_energy": "O 90%", "motion": "stretches Mg–O"}, {"frequency_cm-1": 449, "symmetry": "B1u (∥ c)", "relative_intensity": 0, "raman_active": false, "kinetic_energy": "O 93%", "motion": "stretches Mg–O"}, {"frequency_cm-1": 450, "symmetry": "Ag", "relative_intensity": null, "raman_active": true, "kinetic_energy": "O 87%"}, {"frequency_cm-1": 459, "symmetry": "B3g", "relative_intensity": null, "raman_active": true, "kinetic_energy": "O 90%"}, {"frequency_cm-1": 462, "symmetry": "B3u (∥ a)", "relative_intensity": 0, "raman_active": false, "kinetic_energy": "O 98%"}, {"frequency_cm-1": 464, "symmetry": "B2u (∥ b)", "relative_intensity": 0, "raman_active": false, "kinetic_energy": "O 87%", "motion": "stretches Mg–O"}, {"frequency_cm-1": 464, "symmetry": "B1g", "relative_intensity": null, "raman_active": true, "kinetic_energy": "O 99%"}, {"frequency_cm-1": 466, "symmetry": "B2g", "relative_intensity": null, "raman_active": true, "kinetic_energy": "O 99%"}, {"frequency_cm-1": 469, "symmetry": "B1u (∥ c)", "relative_intensity": 3, "raman_active": false, "kinetic_energy": "O 66%, Mg 29%"}, {"frequency_cm-1": 483, "symmetry": "B3u (∥ a)", "relative_intensity": 5, "raman_active": false, "kinetic_energy": "O 93%", "motion": "stretches Cr–O"}, {"frequency_cm-1": 483, "symmetry": "B3g", "relative_intensity": null, "raman_active": true, "kinetic_energy": "O 99%", "motion": "stretches Mg–O"}, {"frequency_cm-1": 509, "symmetry": "Ag", "relative_intensity": null, "raman_active": true, "kinetic_energy": "O 87%"}, {"frequency_cm-1": 522, "symmetry": "B1u (∥ c)", "relative_intensity": 4, "raman_active": false, "kinetic_energy": "O 79%, Mg 20%", "motion": "stretches Mg–O"}, {"frequency_cm-1": 524, "symmetry": "B3u (∥ a)", "relative_intensity": 0, "raman_active": false, "kinetic_energy": "O 94%"}, {"frequency_cm-1": 528, "symmetry": "B2u (∥ b)", "relative_intensity": 0, "raman_active": false, "kinetic_energy": "O 94%"}, {"frequency_cm-1": 548, "symmetry": "B1u (∥ c)", "relative_intensity": 21, "raman_active": false, "kinetic_energy": "O 80%, Mg 19%", "motion": "stretches Mg–O"}, {"frequency_cm-1": 548, "symmetry": "B2u (∥ b)", "relative_intensity": 0, "raman_active": false, "kinetic_energy": "O 82%", "motion": "stretches Mg–O"}, {"frequency_cm-1": 567, "symmetry": "B1u (∥ c)", "relative_intensity": 0, "raman_active": false, "kinetic_energy": "O 70%, Mg 28%"}, {"frequency_cm-1": 575, "symmetry": "B3g", "relative_intensity": null, "raman_active": true, "kinetic_energy": "O 73%, Mg 27%", "motion": "stretches Mg–O"}, {"frequency_cm-1": 593, "symmetry": "B2u (∥ b)", "relative_intensity": 15, "raman_active": false, "kinetic_energy": "O 80%", "motion": "stretches Cr–O"}, {"frequency_cm-1": 597, "symmetry": "B1u (∥ c)", "relative_intensity": 4, "raman_active": false, "kinetic_energy": "O 74%, Mg 22%"}, {"frequency_cm-1": 606, "symmetry": "B2u (∥ b)", "relative_intensity": 7, "raman_active": false, "kinetic_energy": "O 72%, Mg 23%"}, {"frequency_cm-1": 608, "symmetry": "Ag", "relative_intensity": null, "raman_active": true, "kinetic_energy": "O 75%, Mg 25%"}, {"frequency_cm-1": 630, "symmetry": "Ag", "relative_intensity": null, "raman_active": true, "kinetic_energy": "O 77%, Mg 23%"}, {"frequency_cm-1": 656, "symmetry": "B3u (∥ a)", "relative_intensity": 13, "raman_active": false, "kinetic_energy": "O 79%, Ca 21%"}, {"frequency_cm-1": 673, "symmetry": "Ag", "relative_intensity": null, "raman_active": true, "kinetic_energy": "O 88%", "motion": "stretches Cr–O"}]}, "ground_state": {"method": "r²SCAN+U", "program": "dft", "energy_above_hull_meV_per_atom": 70, "magnetic_order": "ferromagnetic", "kind_of_order_is_decided_in_this_method": false}, "notes_on_the_results": {"notes": ["The Born charges, as means over directions and each element's atoms, are 2.40 for Ca, 2.01 for Mg, 1.94 for Cr and −2.03 for O. A line's dipole needn't follow from the mean Born charges, since their principal values run from −2.58 to −1.63 for O.", "The remaining notes are on the crystal's structure and ground state.", "The lowest calculated mixture of competing phases rests on the fitted energy of Cr, with which that metal's compounds are usually off by 0.1 eV for each of its atoms, and seldom by over 0.3. Alloys and other metal-rich compounds of Cr are left out in r²SCAN+U, and one of them might lower the mixture.", "The magnetic order is undecided, since the lowest states are too close to rank with confidence.", "The gap depends on the order: in r²SCAN+U and on the same k-points, another state, with opposed spins and no net moment, has a gap that is 0.12 eV wider."]}, "run_times": {"this_property": ["r²SCAN+U finite-difference Γ-point phonons with their ground state (32 atoms, 60 k-points, spin-polarised): 13 min on 16 vCPUs (Intel Xeon).", "r²SCAN+U single point with Berry-phase polarisation, 49 runs (32 atoms, 112 k-points, spin-polarised): 18 s to 2.5 min each on 16 vCPUs (Intel Xeon), summing to 43 min.", "HSE06 single point (32 atoms, 16 k-points, spin-polarised): 2.5 min on 16 vCPUs (Intel Xeon).", "HSE06 DFPT permittivity and Born charges with their ground state (32 atoms, 16 k-points, further k-points of its own for the field's response, spin-polarised): 8.6 min on 32 vCPUs (Intel Xeon).", "Together these used 20 vCPU-hours."]}}